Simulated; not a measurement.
{"material": "amorphous In₅₄Zn₄₆ oxide", "family": "amorphous oxide semiconductors", "design": {"base": "In", "second": "Zn", "second_percent": 46, "third": null, "third_percent": 0, "fourth": null, "fourth_percent": 0}, "nominal_atomic_percent": {"In": 23.79, "O": 55.95, "Zn": 20.26}, "method": "The learned potential PET-MAD-S 1.6 cooled 6 melts of about 101 atoms (starting temperature 3000 to 3300 K) at 66 to 650 K/ps, with its pressure corrected to DFT's, to 45% of their starting temperature, and then to 300 K in a few ps. r²SCAN+rVV10 then relaxed each glass's atoms and volume at 0 K. Springs kept the hot anions from pairing. So fast a quench leaves more disorder than a real glass has, and the composition may really crystallise or unmix. VASP then calculated the cells in r²SCAN+rVV10 at one k-point, without spin. A cell counts as relaxed if no force is over 0.15 eV/Å. A learned potential proposes how the ions follow a strain or a field, and directions in which it slides are pinned. That can leave one cell's modulus a fifth too high. The moduli are Voigt's averages, an upper bound. Neighbours are counted within 1.32 times the cation's usual distance to its three nearest anions, and their means are over the cations. The mean bond length averages each kind of bond's median. The formation energy is from the elements' crystals and molecules, whose runs had their own cutoff and k-meshes, with no correction. The electrons' responses are plain r²SCAN's. ε∞ is from our DFT code, by perturbation theory on a 3×3×3 mesh, with the cells as VASP had relaxed them. The ions' part of κ is VASP's, with Born charges from a finite field at one k-point. The spectrum is VASP's, of independent electrons on a 3×3×3 mesh, with the empty bands raised by HSE06's shift. Tauc's line is fitted where α is 30,000 to 200,000 per cm, and no gap is given where it ends well below the cells' lowest transitions. The index is at 633 nm, from our DFT code's ε∞, with that spectrum's dispersion.", "check_against_measurements": {"summary": "Against measurements on dense films and bulk glasses of oxides and oxynitrides, this method's mean error, and its root-mean-square error in a change, were: density 1% low and 5% (45 cases); Young's modulus 18% low and 21% (29 cases); index 1% high and 3% (34 cases); dielectric constant κ 3% low and 37% (76 cases); Tauc gap 13% low and 23% (31 cases, and 1 with no value). Over amorphous materials of all sorts, they were 1% high and 2% for 50 bond lengths, and 1% high and 13% for 53 coordination numbers. No formation energy or thermal conductivity was compared. Those cases had ε∞ from VASP's finite field at one k-point, so the index and κ with our DFT code's ε∞ haven't been compared with measurements.", "properties": {"density": {"bar": "met", "least_change_taken_as_resolved": "12%"}, "Young's modulus": {"bar": "missed, with an error in a change of 21% (23% among films), against a bar of 11% and 64% for predicting no change", "least_change_taken_as_resolved": "26%"}, "refractive index": {"bar": "missed, with an error in a change of 4.1% among films, against a bar of 3.5% and 19% for predicting no change", "least_change_taken_as_resolved": "7%"}, "dielectric constant κ": {"bar": "missed, with an error in a change of 37% (45% among films), against a bar of 15% and 90% for predicting no change", "least_change_taken_as_resolved": "57%"}, "mean bond length": {"bar": "missed, with an error in a change of 2.7% among films, against a bar of 2% and 22% for predicting no change", "least_change_taken_as_resolved": "4%"}, "mean coordination number": {"bar": "missed, with an error in a change of 13% (15% among films), against a bar of 10% and 69% for predicting no change", "least_change_taken_as_resolved": "17%"}}}, "density_g_per_cm3": {"mean": 6.41, "standard_error": 0.024, "cells": 6}, "youngs_modulus_gpa": {"mean": 98.664, "standard_error": 4.04, "cells": 6}, "refractive_index": {"mean": 2.235, "standard_error": 0.006, "cells": 4}, "static_dielectric_constant": {"mean": 14.909, "standard_error": 0.671, "cells": 4}, "mean_coordination": {"mean": 4.925, "standard_error": 0.04, "cells": 6}, "mean_bond_length_angstrom": {"mean": 2.091, "standard_error": 0.003, "cells": 6}, "formation_energy_ev_per_atom": {"mean": -1.669, "standard_error": 0.006, "cells": 6}, "reuss_lower_bound_on_youngs_modulus_gpa": 90.476, "neighbours": {"In": {"O": {"number": 5.438, "median_distance_angstrom": 2.155}}, "O": {"In": {"number": 2.317, "median_distance_angstrom": 2.155}, "Zn": {"number": 1.559, "median_distance_angstrom": 1.997}}, "Zn": {"O": {"number": 4.32, "median_distance_angstrom": 1.997}}}, "notes_on_the_results": {"remarks": ["4 of the 6 melts showed Bragg peaks at first, and ended amorphous only when cooled again, faster.", "HSE06's highest filled and lowest empty levels at Γ, which may be a defect's, lie 1.86, 2.03, 1.92, 1.82 eV apart in the cells. It puts the six levels on each side of the gap 1.16 eV further apart, on average, than r²SCAN does.", "No Tauc gap is given, since the fitted line ends below the cells' lowest transitions.", "The cells' own indices are 2.226, 2.238, 2.249, 2.225, and those cells' mean density is 6.406 g/cm³.", "These cells' mean spectrum absorbs at the index's wavelength (α is about 3,000 cm⁻¹), so that figure is the real part."]}, "run_times": ["melt and quench on the learned potential PET-MAD-S 1.6, 6 runs (100 to 102 atoms): 5,627 to 13,929 s each on 4 vCPUs (AMD EPYC, Intel Xeon).", "r²SCAN response to a field in our DFT code, 4 runs (100 to 102 atoms): 29 to 33 s each on one H100."]}